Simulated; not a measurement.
{"formula": "CrSbS4", "space_group": "C2/m", "property": "phonon spectrum", "method": {"name": "harmonic phonons by finite displacements in r²SCAN+rVV10", "program": "The DFT code for the forces and phonopy 4.13 for the interpolation, with our own scripts for the force constants and sums", "known_error": "In our tests of r²SCAN on magnetic insulators, mostly with a U, the highest optical frequency at Γ, without any longitudinal shift, was typically 1% from the measured one and at worst 35% (17 crystals), and the entropy, which lacks the spins' part, up to 22% too low (4)."}, "notes": ["The force constants are from frozen waves at 6 distinct wavevectors, on a superlattice that is at least 7 Å across.", "The LO–TO splitting is from Born charges and ε∞ found by perturbation theory with PBEsol+U, on the crystal as relaxed in PBEsol+U, with a U of 2.8 eV on Cr, so the longitudinal modes and the highest frequency are less sure than the rest.", "The optical frequencies at Γ are without the shift of the longitudinal modes.", "The sums over the modes are given whether or not the crystal survives to each temperature, and leave out anharmonicity, thermal expansion and the spins' part.", "An instability between the calculated wavevectors could be missed, as could a weak one to a uniform strain.", "The Debye temperature is that of a Debye spectrum with the same mean frequency, and can lie far from the usual one, which rests on the sound waves.", "The dispersion's lines are in the reciprocal axes of the conventional cell, and run from Γ up to the wave that doubles the primitive cell. A point with * is interpolated, which is least sure for the lowest branches, and can make a real mode imaginary. At ζ = 0 the longitudinal modes have their shift for that direction. On a superlattice under 10 Å across, a low mode with * can be off by half or more, as one was in our test of HfVGe.", "Wavevectors q are in the reciprocal axes of the conventional cell.", "The values leave out spin–orbit coupling.", "The remaining notes are on the crystal's structure and ground state.", "Without a U, the gap in r²SCAN+rVV10 of a compound with moments on an open d shell can be several times too narrow.", "r²SCAN+rVV10 can choose the wrong magnetic order, or give one to a crystal that really has none."], "caution": "Some of these results are doubtful; see the notes after them.", "values": {"has_imaginary_modes": false, "highest_frequency_cm-1": 383, "optical_frequencies_at_gamma_cm-1": [117, 123, 192, 232, 240, 240, 247, 280, 287, 290, 292, 315, 327, 339, 377], "highest_longitudinal_frequency_at_gamma_cm-1": 379, "frequencies_at_zone_boundary_cm-1": {"q = (1, 0, 0)": [26, 30, 52, 118, 119, 197, 228, 236, 241, 244, 279, 281, 290, 296, 316, 322, 344, 383], "q = (0, 0, 1/2)": [61, 76, 77, 109, 137, 181, 218, 240, 249, 276, 278, 286, 286, 306, 311, 326, 345, 352], "q = (1, 0, 1/2)": [62, 73, 77, 108, 134, 181, 218, 236, 251, 275, 278, 281, 285, 304, 316, 320, 347, 351], "q = (1/2, 1/2, 0)": [77, 126, 129, 176, 207, 219, 231, 254, 260, 264, 272, 277, 288, 290, 314, 315, 322, 336], "q = (1/2, 1/2, 1/2)": [80, 107, 141, 146, 208, 210, 231, 238, 257, 272, 273, 277, 294, 298, 302, 318, 343, 347]}, "dispersion_cm-1": {"(ζ, 0, 0)": {"ζ = 0": [0, 0, 0, 117, 124, 192, 232, 240, 240, 247, 280, 287, 291, 292, 315, 327, 339, 379], "ζ = 1/4*": [10, 11, 20, 117, 123, 193, 232, 239, 242, 246, 280, 286, 290, 293, 315, 326, 340, 380], "ζ = 1/2*": [18, 21, 37, 117, 121, 194, 230, 238, 243, 244, 280, 283, 290, 295, 315, 325, 342, 381], "ζ = 3/4*": [24, 27, 48, 118, 120, 196, 229, 237, 242, 244, 280, 281, 290, 295, 315, 323, 344, 383], "ζ = 1": [26, 30, 52, 118, 119, 197, 228, 236, 241, 244, 279, 281, 290, 296, 316, 322, 344, 383]}, "(0, ζ, 0)": {"ζ = 0": [0, 0, 0, 123, 131, 192, 232, 240, 247, 255, 287, 290, 292, 315, 316, 327, 339, 377], "ζ = 1/4*": [57, 83, 122, 133, 184, 189, 243, 247, 253, 261, 275, 283, 298, 298, 310, 329, 331, 352], "ζ = 1/2*": [77, 126, 129, 176, 207, 219, 231, 255, 259, 266, 271, 277, 288, 290, 313, 316, 322, 336], "ζ = 3/4*": [67, 83, 121, 134, 181, 195, 240, 244, 259, 262, 274, 281, 291, 299, 309, 319, 333, 357], "ζ = 1": [26, 30, 52, 118, 119, 197, 228, 236, 241, 244, 279, 281, 290, 296, 316, 322, 344, 383]}, "(0, 0, ζ)": {"ζ = 0": [0, 0, 0, 117, 123, 211, 232, 240, 240, 247, 280, 287, 292, 300, 323, 327, 344, 377], "ζ = 1/8*": [12, 26, 43, 116, 119, 209, 229, 240, 242, 250, 280, 287, 293, 300, 320, 328, 345, 374], "ζ = 1/4*": [28, 50, 83, 108, 114, 203, 224, 240, 246, 258, 279, 286, 295, 300, 314, 328, 348, 364], "ζ = 3/8*": [46, 68, 91, 111, 118, 191, 220, 240, 248, 268, 278, 286, 291, 307, 309, 326, 350, 352], "ζ = 1/2": [61, 76, 77, 109, 137, 181, 218, 240, 249, 276, 278, 286, 286, 306, 311, 326, 345, 352]}}, "density_of_states": {"bin_width_cm-1": 20, "percent_of_modes": [0, 1, 2, 5, 2, 6, 5, 2, 2, 5, 3, 7, 10, 10, 14, 10, 7, 6, 1, 0]}, "mean_frequency_cm-1": 235, "mean_frequency_by_element_cm-1": {"Cr": 236, "Sb": 151, "S": 256}, "debye_temperature_of_the_mean_frequency_K": 451, "widest_gap_cm-1": 0, "zero_point_energy_meV_per_atom": 43.7, "vibrational_free_energy_meV_per_atom": {"50 K": 43, "100 K": 41, "200 K": 29, "298 K": 6, "600 K": -103, "1000 K": -306}, "vibrational_entropy_J_per_K_mol_atoms": {"50 K": 1.9, "100 K": 6.7, "200 K": 17.5, "298 K": 25.8, "600 K": 42.2, "1000 K": 54.7}, "isochoric_heat_capacity_J_per_K_mol_atoms": {"50 K": 3.8, "100 K": 11.0, "200 K": 19.4, "298 K": 22.2, "600 K": 24.2, "1000 K": 24.7}, "isochoric_specific_heat_at_298_K_J_per_g_K": 0.441, "mean_on_site_force_constant_N_per_m": {"Cr": 196, "Sb": 224, "S": 133}, "rms_displacement_along_one_axis_at_298_K_Å": {"Cr": 0.084, "Sb": 0.088, "S": 0.091}, "rms_displacement_along_one_axis_at_0_K_Å": {"Cr": 0.042, "Sb": 0.036, "S": 0.05}, "rms_displacement_by_axis_at_298_K_Å": {"Cr": {"a": 0.1, "b": 0.075, "c": 0.072}, "Sb": {"a": 0.11, "b": 0.072, "c": 0.075}, "S": {"a": 0.098, "b": 0.086, "c": 0.087}}}, "structure": {"cell": {"a": 11.88, "b": 3.547, "c": 6.092, "beta": 99.84}, "sites": [["Cr", "2a", 0, 0, 0], ["Sb", "2d", 0, 0.5, 0.5], ["S", "4i", 0.1228, 0, 0.3585], ["S", "4i", 0.3854, 0, 0.1198]], "relaxed_in": "r²SCAN+rVV10", "starting_structure": "a calculated one from the Alexandria database"}, "ground_state": {"method": "r²SCAN+rVV10", "program": "dft", "energy_above_hull_meV_per_atom": 19, "magnetic_order": "antiferromagnetic"}, "notes_on_the_results": {"notes": ["The zone's boundary is listed only where a wave doubles the cell. The softest mode there has 42% of its kinetic energy on Sb, 41% on S and 17% on Cr, and moves the atoms mostly along b.", "The spectrum has no gap wider than 6 cm⁻¹.", "The displacements are rough, since they rest on long waves that slide layers, chains or molecules past one another.", "The forces are those of its calculated antiferromagnetic order at 0 K."]}, "run_times": {"this_property": ["r²SCAN+rVV10 single point, 58 runs (spin-polarised): from 20 s (12 atoms, 240 k-points) to 58 s (24 atoms, 120 k-points) on 16 vCPUs (AMD EPYC), summing to 37 min.", "PBEsol+U single point, 12 runs (12 atoms, spin-polarised): from 7 s (24 k-points, light settings) to 14 s (48 k-points) on 4 vCPUs (AMD EPYC), summing to 2.0 min.", "PBEsol+U single point (12 atoms, 192 k-points, spin-polarised): 12 s on 16 vCPUs (AMD EPYC).", "PBEsol+U search for the lowest filling of the orbitals, 2 runs (12 atoms, 15 k-points, spin-polarised, light settings): 4 to 5 s each on 4 vCPUs (AMD EPYC).", "PBEsol+U relaxation, 2 runs (12 atoms, spin-polarised): 12 s (180 k-points, 2 steps) and 16 s (80 k-points, 8 steps) on 16 vCPUs (AMD EPYC).", "PBEsol+U single point with band energies, 2 runs (12 atoms, 180 k-points, spin-polarised): 14 s (bands at 21 k-points) and 21 s (bands at 169 k-points) on 16 vCPUs (AMD EPYC).", "PBEsol+U DFPT permittivity and Born charges with their ground state (12 atoms, 180 k-points, further k-points of its own for the field's response, spin-polarised): 91 s on 16 vCPUs (AMD EPYC).", "phonopy, phonon spectrum and thermal properties from given force constants (6 atoms): 3 s on 4 vCPUs (AMD EPYC).", "phonopy, phonon density of states from given force constants (6 atoms): 3 s on 4 vCPUs (AMD EPYC).", "phonopy, phonon dispersion from given force constants (6 atoms): 2 s on 4 vCPUs (AMD EPYC).", "Together these used 11 vCPU-hours."]}}